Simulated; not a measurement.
{"material": "amorphous Hf₀.₉La₀.₁O₁.₉₅ on Si₃Ge", "family": "amorphous insulators on silicon, germanium and other cubic channels", "design": {"channel": "Si3Ge", "host": "Hf", "guest": "La", "share": 0.1, "nitrogen": 0}, "what": "one periodic stack of amorphous Hf₀.₉La₀.₁O₁.₉₅ and Si₃Ge(001), with two interfaces", "formula": "Hf34La4Ge24O90Si64", "method": "A stack is periodic, with two abrupt interfaces on Si₃Ge(001), and has no native oxide, interlayer, hydrogen or fixed charge. The insulator has just enough extra anions to take the electrons of the faces' cut bonds. The channel is an unstrained, ordered cell of eight atoms, and not a random alloy. The insulator was melted and quenched between the faces by the learned potential PET-MAD, with every mass set to 25 u, under restraints that keep the channel whole, its back bonds free of anions, the anions apart and the film unpolarised. Then r²SCAN relaxed it for up to about eight steps at one k-point, with the channel's inner planes held, and lined up the two sides by the potentials at their atoms. The insulator's edges are medians over 6 cells of the glass alone, which PET-MAD quenched and r²SCAN relaxed. They are from PBE0 with 1/ε∞ of exact exchange, in one snapshot of PET-MAD's zero-point and 300 K vibrations. The channel's edges are HSE06's at r²SCAN's lattice, with the valence edge raised as spin–orbit coupling raises r²SCAN's. The code is our DFT code, but for the channel's lattice and spin–orbit shift and the glass's ε∞, which are VASP's.", "check_against_measurements": {"summary": "This method failed its check, against internal photoemission from one group on 12 channels and photoemission from seven groups on silicon. Between channels, a change in the insulator's conduction edge over the channel's valence edge was 0.68 eV off (root mean square), where 0.5 was allowed and predicting no change gives 0.70. A change of insulator was 0.69 eV off for electrons, against 0.64, and 0.87 for holes, against 0.92. Without silica, both were about twice as far off as predicting no change. Against internal photoemission, the conduction edges of insulators other than silica lay 0.5 eV too low on silicon, on average, and 0.5 eV too high on germanium. Barriers for holes were 0.7 eV too high on average, and Al₂O₃'s and HfO₂'s on silicon 0.9 to 2.3 eV too high. Nine of the alloy channels weren't compared, SiGe among them. The channel's gap, which the barrier for electrons subtracts, is unchecked, as are the density, the permittivity and the bonds.", "properties": {}}, "caveats": ["The potential feels no long-range field, and it sets where the ions near the interface end up, and so the interface's dipole. Melting eight pairs again in r²SCAN moved their mean barriers by up to 0.7 eV, and the standard errors leave that out.", "A stack has a gap if r²SCAN gives it over 0.3 eV at its one k-point. The others are averaged in, and the mean is unsound if they are the majority.", "By our own rule, a cell is partly crystallised if its cations' strongest Bragg peak is over half a perfect crystal's. Glassy ones have 0.15 to 0.4 of it, and some lie between.", "The hybrid's gaps of these glasses can miss those of real films by about 2 eV either way. Silica's is 9.9 eV against a measured 8.9 (Afanas'ev and Stesmans, 2000)."], "against_photoemission": "This very pair wasn't compared. In the check's HfO₂ on Si, the insulator's conduction edge over the channel's valence edge is 0.65 eV below the median of 3 series of measurements (whose values span 0.1 eV), and the barrier for holes is 1.12 eV above the median of 6 series of measurements (whose values span 0.6 eV). In the check's Hf₀.₉Si₀.₁O₂ on Si, the insulator's conduction edge over the channel's valence edge is 0.25 eV below one group's measured value, and the barrier for holes is 0.63 eV above one group's measured value. This design may miss by another amount.", "this_stack": {"electron_barrier_ev": 1.484, "hole_barrier_ev": 3.677, "r2scan_gap_at_one_k_point_ev": 1.214}, "mean_of_all_stacks": {"electron_barrier_ev": 1.855, "hole_barrier_ev": 3.307, "percent_with_a_gap": 100.0}, "partly_crystallised": false, "strongest_bragg_peak_of_the_cations": 0.257, "mean_atom_of_the_channel_faces": {"bonds_to_insulator_anions": 2.0, "bonds_to_insulator_cations": 0.0, "bonds_along_the_face": 0.0, "share_with_under_four_bonds": 0.0}, "largest_force_left_ev_angstrom": 0.123, "quench_ps": 13.8, "structure_from_learned_potential": {"lattice_angstrom": [[10.99, 0.0, 0.0], [0.0, 10.99, 0.0], [0.0, 0.0, 30.503]], "sites_fractional": [["Si", 0.0244, 0.0168, 0.455], ["Si", 0.23, 0.225, 0.4518], ["Si", 0.0276, 0.522, 0.449], ["Si", 0.2323, 0.7247, 0.4497], ["Si", 0.5037, 0.0417, 0.4588], ["Si", 0.7189, 0.2371, 0.4507], ["Si", 0.5354, 0.5217, 0.4525], ["Si", 0.7453, 0.7268, 0.4589], ["Ge", 0.1275, 0.3718, 0.4069], ["Si", 0.3741, 0.1294, 0.4054], ["Ge", 0.1231, 0.8722, 0.4072], ["Si", 0.3822, 0.6228, 0.4086], ["Ge", 0.6229, 0.377, 0.4033], ["Si", 0.8758, 0.1268, 0.412], ["Ge", 0.621, 0.8776, 0.4177], ["Si", 0.8795, 0.6298, 0.4074], ["Si", 0.9961, 0.2488, 0.3624], ["Ge", 0.2512, 0.9985, 0.3608], ["Si", 0.9988, 0.7517, 0.3605], ["Ge", 0.2562, 0.4993, 0.3613], ["Si", 0.4972, 0.2507, 0.3595], ["Ge", 0.7486, 0.9988, 0.3652], ["Si", 0.5021, 0.7543, 0.3642], ["Ge", 0.756, 0.5034, 0.3603], ["Si", 0.1236, 0.1264, 0.3153], ["Si", 0.3764, 0.3736, 0.3153], ["Si", 0.1236, 0.6264, 0.3153], ["Si", 0.3764, 0.8736, 0.3153], ["Si", 0.6236, 0.1264, 0.3153], ["Si", 0.8764, 0.3736, 0.3153], ["Si", 0.6236, 0.6264, 0.3153], ["Si", 0.8764, 0.8736, 0.3153], ["Si", 0.9986, 0.0014, 0.2712], ["Si", 0.2514, 0.2486, 0.2712], ["Si", 0.9986, 0.5014, 0.2712], ["Si", 0.2514, 0.7486, 0.2712], ["Si", 0.4986, 0.0014, 0.2712], ["Si", 0.7514, 0.2486, 0.2712], ["Si", 0.4986, 0.5014, 0.2712], ["Si", 0.7514, 0.7486, 0.2712], ["Ge", 0.1236, 0.3736, 0.2262], ["Si", 0.3764, 0.1264, 0.2262], ["Ge", 0.1236, 0.8736, 0.2262], ["Si", 0.3764, 0.6264, 0.2262], ["Ge", 0.6236, 0.3736, 0.2262], ["Si", 0.8764, 0.1264, 0.2262], ["Ge", 0.6236, 0.8736, 0.2262], ["Si", 0.8764, 0.6264, 0.2262], ["Si", 0.9986, 0.2486, 0.1801], ["Ge", 0.2514, 0.0014, 0.1801], ["Si", 0.9986, 0.7486, 0.1801], ["Ge", 0.2514, 0.5014, 0.1801], ["Si", 0.4986, 0.2486, 0.1801], ["Ge", 0.7514, 0.0014, 0.1801], ["Si", 0.4986, 0.7486, 0.1801], ["Ge", 0.7514, 0.5014, 0.1801], ["Si", 0.1236, 0.1264, 0.1351], ["Si", 0.3764, 0.3736, 0.1351], ["Si", 0.1236, 0.6264, 0.1351], ["Si", 0.3764, 0.8736, 0.1351], ["Si", 0.6236, 0.1264, 0.1351], ["Si", 0.8764, 0.3736, 0.1351], ["Si", 0.6236, 0.6264, 0.1351], ["Si", 0.8764, 0.8736, 0.1351], ["Si", 0.9973, 0.0013, 0.0885], ["Si", 0.2502, 0.2531, 0.0891], ["Si", 0.9984, 0.4974, 0.0905], ["Si", 0.2467, 0.7542, 0.0898], ["Si", 0.5008, 0.0019, 0.0903], ["Si", 0.7467, 0.2551, 0.0888], ["Si", 0.4986, 0.4923, 0.0893], ["Si", 0.7583, 0.7471, 0.0934], ["Ge", 0.1172, 0.3731, 0.0422], ["Si", 0.3798, 0.1307, 0.0451], ["Ge", 0.1172, 0.8721, 0.0399], ["Si", 0.3713, 0.6221, 0.0487], ["Ge", 0.6105, 0.3607, 0.0374], ["Si", 0.8795, 0.1387, 0.0448], ["Ge", 0.6432, 0.8783, 0.0495], ["Si", 0.8769, 0.6267, 0.0473], ["Si", 0.0198, 0.2271, 0.9943], ["Ge", 0.2421, 0.0236, 0.9969], ["Si", 0.9989, 0.7304, 0.9955], ["Ge", 0.2201, 0.5291, 0.9988], ["Si", 0.5018, 0.2123, 0.9867], ["Ge", 0.7471, 0.0256, 0.9963], ["Si", 0.5206, 0.7358, 0.0144], ["Ge", 0.7277, 0.524, 0.0011], ["Hf", 0.7181, 0.661, 0.8168], ["Hf", 0.9112, 0.1471, 0.8981], ["O", 0.8279, 0.9663, 0.586], ["O", 0.9891, 0.565, 0.6611], ["O", 0.8737, 0.3032, 0.8643], ["O", 0.9854, 0.9551, 0.5013], ["O", 0.0991, 0.6638, 0.7299], ["O", 0.6502, 0.6519, 0.6262], ["O", 0.4428, 0.8346, 0.9875], ["O", 0.5109, 0.4469, 0.4979], ["Hf", 0.3679, 0.7475, 0.8394], ["Hf", 0.5926, 0.6648, 0.9101], ["O", 0.2236, 0.0889, 0.5743], ["Hf", 0.5248, 0.2938, 0.7985], ["O", 0.2312, 0.3125, 0.6125], ["O", 0.2933, 0.6986, 0.6727], ["Hf", 0.3708, 0.4406, 0.8978], ["O", 0.7912, 0.491, 0.9495], ["O", 0.746, 0.3193, 0.4962], ["O", 0.6235, 0.4402, 0.7738], ["O", 0.7442, 0.4731, 0.5662], ["Hf", 0.8193, 0.5645, 0.62], ["O", 0.2286, 0.4478, 0.6825], ["O", 0.3863, 0.7001, 0.7656], ["O", 0.7094, 0.2256, 0.5746], ["O", 0.3604, 0.1834, 0.6703], ["O", 0.5035, 0.875, 0.8129], ["Hf", 0.5969, 0.1769, 0.622], ["O", 0.2088, 0.1326, 0.7914], ["O", 0.0169, 0.5364, 0.8632], ["O", 0.1275, 0.6244, 0.4647], ["Hf", 0.0882, 0.4098, 0.6381], ["O", 0.9073, 0.7065, 0.7852], ["O", 0.3476, 0.3155, 0.7694], ["O", 0.8741, 0.052, 0.734], ["O", 0.3285, 0.5801, 0.8603], ["O", 0.5357, 0.8047, 0.6823], ["Hf", 0.3541, 0.1391, 0.7405], ["O", 0.5586, 0.6571, 0.843], ["O", 0.4426, 0.7759, 0.9018], ["O", 0.1257, 0.1313, 0.9796], ["Hf", 0.9173, 0.6123, 0.7211], ["O", 0.8725, 0.7288, 0.6044], ["O", 0.4624, 0.5138, 0.6947], ["O", 0.9768, 0.4536, 0.4925], ["O", 0.8788, 0.7973, 0.7027], ["La", 0.2852, 0.8775, 0.5555], ["O", 0.4329, 0.8113, 0.6068], ["O", 0.4263, 0.0381, 0.5059], ["Hf", 0.3607, 0.169, 0.5474], ["O", 0.9881, 0.8231, 0.8738], ["O", 0.4745, 0.2891, 0.5777], ["O", 0.6133, 0.1423, 0.4693], ["Hf", 0.6334, 0.4184, 0.7095], ["O", 0.9273, 0.4834, 0.7659], ["O", 0.0046, 0.2609, 0.7857], ["O", 0.0883, 0.8134, 0.576], ["O", 0.0618, 0.078, 0.8744], ["La", 0.0962, 0.807, 0.6547], ["Hf", 0.1088, 0.917, 0.8439], ["Hf", 0.9226, 0.8469, 0.5491], ["O", 0.8133, 0.7604, 0.505], ["O", 0.9489, 0.2644, 0.9496], ["Hf", 0.4889, 0.9287, 0.9336], ["O", 0.9612, 0.2133, 0.5582], ["O", 0.2853, 0.92, 0.8577], ["O", 0.4308, 0.259, 0.9445], ["Hf", 0.4664, 0.6582, 0.6414], ["O", 0.7901, 0.0388, 0.8669], ["O", 0.6816, 0.7302, 0.7557], ["Hf", 0.1836, 0.1296, 0.6409], ["O", 0.2523, 0.9523, 0.6451], ["O", 0.1842, 0.4989, 0.7813], ["O", 0.1793, 0.7489, 0.8187], ["O", 0.4651, 0.1156, 0.7989], ["O", 0.7773, 0.3015, 0.7293], ["O", 0.13, 0.1192, 0.465], ["O", 0.2933, 0.7853, 0.4918], ["Hf", 0.628, 0.017, 0.8282], ["Hf", 0.8654, 0.4807, 0.8903], ["O", 0.5285, 0.0394, 0.8822], ["O", 0.1041, 0.6353, 0.98], ["Hf", 0.8935, 0.3655, 0.5385], ["Hf", 0.0435, 0.1033, 0.7558], ["Hf", 0.2727, 0.5931, 0.726], ["O", 0.4064, 0.9676, 0.724], ["O", 0.4049, 0.5181, 0.6077], ["Hf", 0.4327, 0.9499, 0.6547], ["O", 0.7739, 0.4869, 0.8333], ["O", 0.5726, 0.3399, 0.6511], ["Hf", 0.6123, 0.3687, 0.5431], ["O", 0.7745, 0.6659, 0.8855], ["O", 0.0264, 0.0187, 0.6372], ["O", 0.7702, 0.161, 0.6555], ["O", 0.0147, 0.9415, 0.7857], ["O", 0.8402, 0.0175, 0.9468], ["O", 0.6671, 0.9713, 0.7567], ["O", 0.9114, 0.7822, 0.958], ["Hf", 0.8367, 0.8769, 0.7647], ["O", 0.1702, 0.114, 0.7101], ["O", 0.5991, 0.0358, 0.6693], ["O", 0.024, 0.2492, 0.6495], ["Hf", 0.8996, 0.1267, 0.6109], ["Hf", 0.8284, 0.3429, 0.7943], ["La", 0.7294, 0.8464, 0.6469], ["Hf", 0.7036, 0.1316, 0.7205], ["Hf", 0.3824, 0.3796, 0.6475], ["O", 0.5449, 0.2342, 0.7284], ["Hf", 0.8304, 0.8582, 0.9035], ["O", 0.77, 0.529, 0.6861], ["O", 0.5964, 0.0926, 0.9751], ["O", 0.2689, 0.4705, 0.9497], ["La", 0.3322, 0.1325, 0.8763], ["O", 0.6561, 0.8452, 0.9281], ["O", 0.5256, 0.5066, 0.9199], ["Hf", 0.0633, 0.6175, 0.8084], ["O", 0.294, 0.2647, 0.4977], ["O", 0.9644, 0.4562, 0.5904], ["O", 0.6941, 0.1966, 0.8018], ["O", 0.4662, 0.3194, 0.857], ["Hf", 0.5166, 0.8262, 0.7505], ["O", 0.6409, 0.6212, 0.4667], ["O", 0.2274, 0.3239, 0.8636], ["O", 0.3244, 0.0137, 0.9457], ["Hf", 0.1865, 0.325, 0.8031], ["O", 0.7531, 0.8505, 0.8271], ["O", 0.6152, 0.6483, 0.9843], ["O", 0.467, 0.0583, 0.5984]]}, "structure_after_r2scan": {"lattice_angstrom": [[10.99, 0.0, 0.0], [0.0, 10.99, 0.0], [0.0, 0.0, 30.503]], "sites_fractional": [["Si", 0.0243, 0.0188, 0.454], ["Si", 0.2321, 0.2233, 0.4494], ["Si", 0.0245, 0.5204, 0.4492], ["Si", 0.2298, 0.722, 0.4491], ["Si", 0.5046, 0.0387, 0.4555], ["Si", 0.7165, 0.2364, 0.4487], ["Si", 0.5325, 0.5254, 0.4495], ["Si", 0.7425, 0.7282, 0.4563], ["Ge", 0.1256, 0.372, 0.4071], ["Si", 0.3742, 0.1277, 0.4037], ["Ge", 0.1212, 0.8714, 0.4073], ["Si", 0.3794, 0.6249, 0.4074], ["Ge", 0.6209, 0.3774, 0.4021], ["Si", 0.8759, 0.1281, 0.4117], ["Ge", 0.6203, 0.8773, 0.4162], ["Si", 0.8787, 0.6291, 0.4074], ["Si", 0.9964, 0.2489, 0.3618], ["Ge", 0.2499, 0.997, 0.36], ["Si", 0.9978, 0.7505, 0.3601], ["Ge", 0.2548, 0.499, 0.3608], ["Si", 0.4963, 0.25, 0.3584], ["Ge", 0.7491, 0.0001, 0.3644], ["Si", 0.5012, 0.7538, 0.363], ["Ge", 0.7564, 0.5037, 0.3596], ["Si", 0.1236, 0.1264, 0.3153], ["Si", 0.3764, 0.3736, 0.3153], ["Si", 0.1236, 0.6264, 0.3153], ["Si", 0.3764, 0.8736, 0.3153], ["Si", 0.6236, 0.1264, 0.3153], ["Si", 0.8764, 0.3736, 0.3153], ["Si", 0.6236, 0.6264, 0.3153], ["Si", 0.8764, 0.8736, 0.3153], ["Si", 0.9986, 0.0014, 0.2712], ["Si", 0.2514, 0.2486, 0.2712], ["Si", 0.9986, 0.5014, 0.2712], ["Si", 0.2514, 0.7486, 0.2712], ["Si", 0.4986, 0.0014, 0.2712], ["Si", 0.7514, 0.2486, 0.2712], ["Si", 0.4986, 0.5014, 0.2712], ["Si", 0.7514, 0.7486, 0.2712], ["Ge", 0.1236, 0.3736, 0.2262], ["Si", 0.3764, 0.1264, 0.2262], ["Ge", 0.1236, 0.8736, 0.2262], ["Si", 0.3764, 0.6264, 0.2262], ["Ge", 0.6236, 0.3736, 0.2262], ["Si", 0.8764, 0.1264, 0.2262], ["Ge", 0.6236, 0.8736, 0.2262], ["Si", 0.8764, 0.6264, 0.2262], ["Si", 0.9986, 0.2486, 0.1801], ["Ge", 0.2514, 0.0014, 0.1801], ["Si", 0.9986, 0.7486, 0.1801], ["Ge", 0.2514, 0.5014, 0.1801], ["Si", 0.4986, 0.2486, 0.1801], ["Ge", 0.7514, 0.0014, 0.1801], ["Si", 0.4986, 0.7486, 0.1801], ["Ge", 0.7514, 0.5014, 0.1801], ["Si", 0.1236, 0.1264, 0.1351], ["Si", 0.3764, 0.3736, 0.1351], ["Si", 0.1236, 0.6264, 0.1351], ["Si", 0.3764, 0.8736, 0.1351], ["Si", 0.6236, 0.1264, 0.1351], ["Si", 0.8764, 0.3736, 0.1351], ["Si", 0.6236, 0.6264, 0.1351], ["Si", 0.8764, 0.8736, 0.1351], ["Si", 0.999, 0.9984, 0.089], ["Si", 0.2499, 0.2532, 0.0896], ["Si", 0.9979, 0.4973, 0.0903], ["Si", 0.2479, 0.7523, 0.0897], ["Si", 0.5021, 0.0003, 0.0909], ["Si", 0.7467, 0.2552, 0.089], ["Si", 0.4982, 0.491, 0.0889], ["Si", 0.7583, 0.7471, 0.0934], ["Ge", 0.1173, 0.3727, 0.0419], ["Si", 0.3797, 0.1287, 0.0466], ["Ge", 0.1182, 0.8699, 0.0396], ["Si", 0.371, 0.6198, 0.0482], ["Ge", 0.6133, 0.3619, 0.0364], ["Si", 0.879, 0.1355, 0.0466], ["Ge", 0.6409, 0.8753, 0.0493], ["Si", 0.8754, 0.6259, 0.0469], ["Si", 0.017, 0.2236, 0.9963], ["Ge", 0.2409, 0.0241, 0.9997], ["Si", 0.9995, 0.7281, 0.9965], ["Ge", 0.2202, 0.5276, 0.9983], ["Si", 0.5015, 0.2101, 0.9896], ["Ge", 0.7456, 0.0247, 0.9986], ["Si", 0.5199, 0.7327, 0.0136], ["Ge", 0.7286, 0.5252, 0.9999], ["Hf", 0.7105, 0.6719, 0.8155], ["Hf", 0.9007, 0.1563, 0.8981], ["O", 0.8194, 0.9734, 0.5838], ["O", 0.981, 0.5763, 0.6593], ["O", 0.8664, 0.3126, 0.8636], ["O", 0.9859, 0.958, 0.5008], ["O", 0.0893, 0.6707, 0.7291], ["O", 0.6389, 0.6566, 0.6249], ["O", 0.4418, 0.8264, 0.9846], ["O", 0.5043, 0.4534, 0.4955], ["Hf", 0.3586, 0.7654, 0.8383], ["Hf", 0.5835, 0.6736, 0.9084], ["O", 0.2279, 0.0971, 0.5728], ["Hf", 0.513, 0.3002, 0.7979], ["O", 0.2199, 0.3228, 0.6131], ["O", 0.2814, 0.7009, 0.6711], ["Hf", 0.3573, 0.4574, 0.8936], ["O", 0.7904, 0.4936, 0.9476], ["O", 0.7418, 0.3197, 0.4943], ["O", 0.6127, 0.4454, 0.7723], ["O", 0.7362, 0.4849, 0.5632], ["Hf", 0.8088, 0.57, 0.6179], ["O", 0.2166, 0.4517, 0.6841], ["O", 0.3769, 0.7104, 0.7637], ["O", 0.7237, 0.2418, 0.5756], ["O", 0.3496, 0.1877, 0.6684], ["O", 0.4939, 0.8845, 0.811], ["Hf", 0.5978, 0.184, 0.619], ["O", 0.1964, 0.1398, 0.7893], ["O", 0.0096, 0.5488, 0.8605], ["O", 0.1256, 0.622, 0.4647], ["Hf", 0.0773, 0.4143, 0.6386], ["O", 0.8981, 0.7151, 0.7833], ["O", 0.3367, 0.3217, 0.7679], ["O", 0.8632, 0.061, 0.7327], ["O", 0.3151, 0.5973, 0.8579], ["O", 0.5248, 0.8105, 0.6802], ["Hf", 0.3428, 0.1434, 0.7399], ["O", 0.5511, 0.666, 0.8413], ["O", 0.4388, 0.7894, 0.8993], ["O", 0.1251, 0.1303, 0.9817], ["Hf", 0.9064, 0.6202, 0.7193], ["O", 0.8606, 0.7344, 0.6019], ["O", 0.4514, 0.5196, 0.6943], ["O", 0.9731, 0.4534, 0.4934], ["O", 0.867, 0.806, 0.7006], ["La", 0.2726, 0.8787, 0.5536], ["O", 0.4204, 0.8138, 0.6051], ["O", 0.4274, 0.0299, 0.5029], ["Hf", 0.3678, 0.1644, 0.5432], ["O", 0.9795, 0.8335, 0.8716], ["O", 0.4826, 0.2853, 0.5714], ["O", 0.612, 0.141, 0.4679], ["Hf", 0.6234, 0.4237, 0.7084], ["O", 0.9164, 0.4906, 0.7632], ["O", 0.9936, 0.2694, 0.7838], ["O", 0.0781, 0.8141, 0.575], ["O", 0.0515, 0.0897, 0.8738], ["La", 0.0858, 0.8105, 0.6528], ["Hf", 0.0984, 0.9312, 0.8425], ["Hf", 0.9138, 0.8518, 0.5471], ["O", 0.8074, 0.7657, 0.5029], ["O", 0.9452, 0.2593, 0.9515], ["Hf", 0.4881, 0.9364, 0.9352], ["O", 0.9667, 0.2161, 0.5576], ["O", 0.2744, 0.9336, 0.8578], ["O", 0.4305, 0.2495, 0.9464], ["Hf", 0.4559, 0.6619, 0.6398], ["O", 0.7781, 0.0475, 0.8682], ["O", 0.6715, 0.7367, 0.7541], ["Hf", 0.1755, 0.1346, 0.6383], ["O", 0.2446, 0.9573, 0.643], ["O", 0.1755, 0.5072, 0.7809], ["O", 0.1707, 0.7651, 0.8158], ["O", 0.454, 0.1232, 0.7983], ["O", 0.7664, 0.3083, 0.7277], ["O", 0.1326, 0.1181, 0.4642], ["O", 0.2904, 0.7796, 0.4923], ["Hf", 0.6193, 0.0256, 0.8282], ["Hf", 0.8593, 0.4914, 0.8878], ["O", 0.5187, 0.0448, 0.8818], ["O", 0.1026, 0.6322, 0.9798], ["Hf", 0.8876, 0.3635, 0.5385], ["Hf", 0.0332, 0.1125, 0.7532], ["Hf", 0.2635, 0.5999, 0.7254], ["O", 0.3982, 0.9746, 0.7219], ["O", 0.3966, 0.5172, 0.6079], ["Hf", 0.4246, 0.9569, 0.6523], ["O", 0.7656, 0.4965, 0.8311], ["O", 0.5615, 0.3406, 0.6504], ["Hf", 0.6102, 0.3784, 0.5388], ["O", 0.7672, 0.6739, 0.8841], ["O", 0.0195, 0.0237, 0.6343], ["O", 0.7641, 0.1648, 0.6547], ["O", 0.0039, 0.9533, 0.7843], ["O", 0.8357, 0.0182, 0.948], ["O", 0.6565, 0.9791, 0.7548], ["O", 0.9138, 0.7814, 0.9579], ["Hf", 0.8279, 0.8868, 0.7631], ["O", 0.1612, 0.1154, 0.7079], ["O", 0.5908, 0.0441, 0.6677], ["O", 0.0144, 0.2535, 0.6501], ["Hf", 0.8924, 0.1337, 0.609], ["Hf", 0.8183, 0.3515, 0.7928], ["La", 0.7195, 0.8528, 0.6439], ["Hf", 0.6923, 0.1379, 0.7189], ["Hf", 0.3694, 0.3837, 0.6496], ["O", 0.534, 0.2407, 0.7279], ["Hf", 0.8287, 0.8615, 0.9065], ["O", 0.7607, 0.5336, 0.6842], ["O", 0.5953, 0.0894, 0.9767], ["O", 0.2627, 0.4697, 0.9477], ["La", 0.3242, 0.1438, 0.8813], ["O", 0.6527, 0.8485, 0.9283], ["O", 0.5125, 0.5165, 0.9172], ["Hf", 0.057, 0.6314, 0.8064], ["O", 0.3002, 0.2624, 0.4948], ["O", 0.9502, 0.4543, 0.5916], ["O", 0.6834, 0.2052, 0.8017], ["O", 0.4542, 0.3298, 0.8563], ["Hf", 0.508, 0.8342, 0.7488], ["O", 0.6383, 0.623, 0.4651], ["O", 0.217, 0.3334, 0.8617], ["O", 0.321, 0.0134, 0.9478], ["Hf", 0.1752, 0.3318, 0.8015], ["O", 0.7435, 0.8622, 0.8242], ["O", 0.6146, 0.6469, 0.9827], ["O", 0.4699, 0.0605, 0.5963]]}, "definitions": "The barrier for holes is the channel's valence edge less the insulator's, and that for electrons is the insulator's conduction edge less the channel's. By our own rule, the glass's valence edge passes over one filled level for every 20 anions, which in oxides usually puts it 0.2 to 0.7 eV under the highest, and with nitrogen can put it further. Its conduction edge passes over up to as many empty levels that are spread over fewer than ten atoms.", "run_times": ["r²SCAN and HSE06 on the channel's crystal in our DFT code (8 atoms): 120 s on 16 vCPUs (Intel Xeon).", "melt, quench and vibrations of the glass with PET-MAD, 6 runs (106 atoms): 1,339 to 1,938 s each on 4 vCPUs (AMD EPYC).", "r²SCAN relaxation of the glass in our DFT code, 6 runs (106 atoms): 173 to 441 s each on 16 vCPUs (AMD EPYC, Intel Xeon).", "levels of the glass in our DFT code, once with HSE06 and twice with dielectric-dependent PBE0, 6 runs (106 atoms): 516 to 2,639 s each on 16 vCPUs (AMD EPYC, Intel Xeon).", "melt and quench of the insulator on the channel with PET-MAD, 10 runs (216 atoms): 539 to 1,127 s each on 16 vCPUs (AMD EPYC, Intel Xeon).", "r²SCAN relaxation of the stack in our DFT code, 10 runs (216 atoms): 195 to 488 s each on 16 vCPUs (AMD EPYC, Intel Xeon)."]}